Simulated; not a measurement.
{"formula": "Sc8Mo", "space_group": "I4/mmm", "property": "magnetic ground state among collinear orders", "method": {"name": "r²SCAN", "program": "dft", "known_error": "On metals with no moment on V to Ni or in an f shell in our tests, it told rightly whether a magnet has a net moment or is an antiferromagnet in 4 of 7, gave moments to 7 of 18 that have no magnetic order, and made weak magnets' moments several times too large. Its competing phases and elements may have used any of our builds. Put on one zero, their energies agreed within 0.13 meV per atom in nine of ten, but about one magnetic run in fifty ended in another state."}, "notes": ["The moments are spins alone, and a site's is that within a sphere whose radius is about 0.4 of its atom's shortest bond.", "A label such as Sc1 counts that element's sites, in the structure's order.", "r²SCAN can give a metal moments that are too large, or that the real one lacks, and can choose the wrong order."], "caution": "Some of these results are doubtful; see the notes after them.", "structure": {"cell": {"a": 9.428, "c": 4.705}, "sites": [["Sc", "8h", 0.3436, 0.3436, 0], ["Sc", "8i", 0.3182, 0, 0], ["Mo", "2a", 0, 0, 0]], "relaxed_in": "r²SCAN", "starting_structure": "a calculated one from the Alexandria database"}, "values": {"magnetic_order": "antiferromagnetic", "kind_of_order_is_decided_in_this_method": false, "net_moment_μB_per_formula_unit": 0.0, "site_moments_μB": {"Sc1": [0.18, -0.18], "Sc2": [0.13, -0.13], "Mo": [0.8, -0.8]}, "list_of_orders": [{"order": "parallel spins on Mo", "energy_meV_per_magnetic_atom": 0}, {"order": "the ground state's order (spins opposed in all of the Mo–Sc1 pairs at 3.15 Å and all of the Sc1–Sc1 pairs at 3.42 Å)", "energy_meV_per_magnetic_atom": 1.1}, {"order": "spins opposed in all of the Mo–Sc2 pairs at 2.98 Å, all of the Mo–Sc1 pairs at 3.15 Å, none of the Sc1–Sc1 pairs at 3.42 Å and none of the Sc2–Sc2 pairs at 4.73 Å (0.5 μB on Mo)", "energy_meV_per_magnetic_atom": 2.6}]}, "ground_state": {"method": "r²SCAN", "program": "dft", "energy_above_hull_meV_per_atom": 141}, "notes_on_the_results": {"notes": ["By their coarse meshes of k-points, the list's energies can be several meV off.", "The magnetic order is undecided, since the lowest states are too close to rank with confidence. One of them has a net moment of 1.0 μB per formula unit, and the values are for another. Spins are parallel out to 4.70 Å, and opposed in all of the Mo–Mo pairs at 7.07 Å and in none at 9.41 Å. The spins form alternating (100) layers, 4.7 Å apart.", "This is the lowest state found from six collinear starts. The list's distances and energies, per Mo, are from rougher runs with fewer k-points, on the structure relaxed from parallel spins. With the two compared states relaxed and with the full k-points, this state lies 2.8 meV per Mo below the state whose large Mo spins are parallel. The list leaves out further states, from +14.5 up."]}}